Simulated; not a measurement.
{"defect": "a dangling bond on N, backed by three Ga", "passivant": "Se in place of the N", "place": "1.0 Å into the GaN from interface 2, the N face, (000-1), of GaN under Si₃N₄", "stack": "Si₃N₄ on the polar faces of GaN", "series": ["one dangling bond's passivants (at H174, a dangling bond on N, backed by three Ga) in a stack of Si₃N₄ on the polar faces of GaN, by the passivant", "Se in place of the N on the dangling bonds in a stack of Si₃N₄ on the polar faces of GaN", "Se in place of the X (X is the site's own atom), at the dangling bond that H174 leaves in a stack of Si₃N₄ on the polar faces of Al₀.₂₅Ga₀.₇₅N, and in stacks of the same bonding, by the channel's share of Al"], "model": "The clean cell has 292 atoms and is 11.5 × 11.5 Å in the plane. It repeats 12 Å of GaN and 11 Å of amorphous Si₃N₄, with no vacuum. In the plane the GaN has r²SCAN's lattice constant (a = 3.184 Å). The film is one small network of about 3.0 g/cm³, which stands in for the glass. 10% of its atoms are H, which its band edges and permittivity leave out. Interface 1 has 13 Ga–N bonds to the film. Interface 2 has seven N–Si bonds to the film, with three threefold N atoms left unbonded to it. Both faces' bonding was chosen by counting electrons, to fill every bond and to offset the crystal's polarisation. In r²SCAN the highest filled level, which lies mostly on N in the film, is 0.4 eV over the channel's valence edge. The cell has one twofold N atom, five fourfold N atoms and one fivefold Si atom. The cell is one of 48 networks that were annealed by switching bonds under a model of springs, with 21 H atoms on chosen sorts of site. The learned potential PET-MAD relaxed the lowest, and r²SCAN chose among eight for a low energy, a clean gap, a small field in the channel and a usual density. The cell was aged until 47 anneals and pushes with PET-MAD proposed nothing that r²SCAN put 0.01 eV lower. r²SCAN then relaxed its atoms and its period. A real interface has many local structures, and this is only one.", "method": "Plane-wave PAW DFT in our DFT code, with waves that fade out about a cutoff of 510 eV and end at 561, the one k-point (¼, ¼, ¼) and 0.01 eV of Gaussian smearing. The meta-GGA r²SCAN and the screened hybrid HSE06 each relaxed all the atoms, at a fixed lattice. The learned potential PET-MAD, which knows no charge, relaxed 12 starts of the bare defect and 17 with the passivant, and proposed their forms. Rough neutral single points, and then the relaxed states' orbitals, suggested which charges could be stable with the Fermi level between about 0.0 and 4.7 eV on HSE06's scale below. No charge past ±4 was tried, nor past ±2 in a cell that differs from the clean one only by an O atom or an added H. r²SCAN relaxed the likeliest forms, and any that were built by rule, with the charge +1, 0 or −1 when bare and +4, +3, +2, +1 or 0 with the passivant. HSE06 relaxed the lowest of them, and further starts. Each charge's lowest state was then solved again with a free spin and a search for lower electronic states. A charge counts only if it stays at the defect, and its periodic images are removed by this study's own solution of Komsa and Pasquarello's model for layered dielectrics. The single points are only of the charges that HSE06 holds. So small a cell can't show a shallow level. A layer's band edges are calculated apart, in the same functional on a k-mesh, and lined up by the potential at its inner atoms. They are the bulk material's, and lack a thin layer's confinement, though a monolayer's are those of the lone sheet. A crystal's have r²SCAN's shift from spin–orbit coupling, which nothing else has, and a glass's lie in the tails of its bands. No energy has vibrations or temperature.", "known_errors": "Against 10 measured activation energies of H₂'s reaction with dangling bonds and of the H's loss, with zero-point terms, HSE06 was 0.35 eV off on average (16% of their size). That missed our marks, but beat predicting no change between like cases. The others' mean misses were: HISS 0.36 eV (17%), r²SCAN 0.39 eV (18%). At the Si and Ge of a channel, its barriers counted from H₂ in the gas were on average 0.33 eV too low (21%), and its energies to free an H atom 0.48 eV too high (18%). Some of the measured barriers count from H₂ dissolved in the oxide, which could move that first error by 0.1 eV (6%) either way. Those are all in Si, SiGe, SiC or SiO₂, and no other material's, passivant's or step's energy was checked. r²SCAN's anharmonic X–H stretches were on average 2.6% from 12 measured ones, some of them on free surfaces. That failed our check, as it did no better between like cases than predicting no change. Against 10 measured levels of dangling bonds at Si and SiC under SiO₂, HSE06 was 0.58 eV off on average (28% of the gap). That failed our check, as it did no better between like cases than predicting no change. On Si its +1/0 levels were on average 0.31 eV too low (28%), and its 0/−1 levels 0.13 eV too high (12%). On SiC those of a C adatom over a second-layer C, which may not be the measured centre, were 2.01 eV too high (62%). On the hollow site, which was tried afterwards, its +1/0 level was 0.43 eV too low (13%), and its 0/−1 level 0.92 eV too high (28%). Against 46 measured levels of main-group defects in bulk crystals, placed in the middle of such stacks' channels, HSE06 gave a value for 43, and was 0.13 eV off on average (7% of the gap). That missed our marks, but beat predicting no change between like cases. Against 24 measured levels of transition metals placed likewise, HSE06 was 0.18 eV off on average (13% of the gap). That passed our check. Against 9 measured levels in insulators, which are less surely assigned, HSE06 gave a value for 7, and was 0.54 eV off on average (8% of the insulator's calculated gap), mostly too low. That missed our marks, but beat predicting no change between like cases. Against 36 measured valence offsets at insulators, HSE06 was 0.73 eV off on average (36% of their size), mostly too low. That missed our marks, but beat predicting no change between like cases. HSE06's isotropic hyperfine couplings were a median of 22% from 9 measured ones. That missed our marks, but beat predicting no change between like cases. This stack's HSE06 barrier for holes from amorphous Si₃N₄ into GaN, at its (0001) face, is 0.10 eV (23%) over the median of 4 laboratories' measurements, which span 1.6 eV. This stack's HSE06 barrier for holes from GaN into amorphous Si₃N₄, at its (000-1) face, is 0.51 eV (11% of the latter layer's calculated gap) under the median of 2 laboratories' measurements. At the nitride's K centre (a dangling bond on Si with three N behind it), HSE06 had the neutral's spin on that Si, as measured, at 6 of 6 sites, and the measured negative U at 2 of 6 sites (with no value at 1). The mean of its two levels was 1.22 eV too low (27% of the gap). This is no independent check. A 4×4 k-mesh moved r²SCAN's formation energies of seven defects by up to 0.03 eV (about 1%) in a stack on Si that is 12 Å wide, and a Si vacancy's by 0.18 eV (about 5%) in one of 11 Å. The search for forms had one round unless the method says two, and it can miss a lower one, above all in a glass. After one round, a harder search put some charge over 0.1 eV lower in r²SCAN in 18 of 70 random defects, by 0.55 eV on average (19% of those formation energies) and up to 1.3. After two, a third round did so in 8 of 50 others, by 0.47 eV on average (23% of those formation energies) and up to 1.0. A state with fewer than two unpaired electrons had our DFT code's light search for lower electronic states, and its standard one lowered none of 180 such states. In 139 defects, VASP's r²SCAN levels on the same structures differed by 0.02 eV on average (0.8% of the first layer's HSE06 gap). In 73 cases drawn at random, a wider search from another seed found a passivated form over 0.1 eV lower in r²SCAN for 21, by up to 3.44 eV (74% of its binding energy). In 69 cases, VASP's r²SCAN binding energy on the same structures differed by 0.03 eV on average (0.5%).", "notes": ["In HSE06 the valence band of amorphous Si₃N₄ reaches into the gap of GaN, to 0.28 eV, so a level or a Fermi level under that lies in that band."], "conventions": "Edges, levels and orbitals count from each functional's own valence edge of GaN, where that layer comes nearest to the bare defect. A built-in field makes that edge vary with depth, which moves any energy that changes the charge. A binding energy is what it takes to remove the passivant, and a reaction energy is negative where passivation gives energy off. A solid element has its r²SCAN structure, a dense k-mesh, and no spin unless it's Cr, Mn, Fe, Co or Ni. An energy at an edge or at mid-gap has the Fermi level there in GaN, and each defect in its lowest held charge. Atoms keep their numbers in the clean stack, added ones follow those, and z runs across the layers. Each near atom is at its periodic image nearest the defect, so a bond may cross the cell's edge. An IAO charge is an atom's charge in our DFT code's intrinsic atomic orbitals.", "band_edges_eV": {"HSE06": {"GaN": {"valence": 0.0, "conduction": 3.21}, "amorphous Si₃N₄": {"valence": 0.28, "conduction": 4.72}}, "HISS": {"GaN": {"valence": 0.0, "conduction": 4.06}, "amorphous Si₃N₄": {"valence": 0.21, "conduction": 5.49}}, "TASK": {"GaN": {"valence": 0.0, "conduction": 3.11}, "amorphous Si₃N₄": {"valence": 0.36, "conduction": 4.87}}, "r²SCAN": {"GaN": {"valence": 0.0, "conduction": 2.36}, "amorphous Si₃N₄": {"valence": 0.37, "conduction": 3.92}}, "G₀W₀ from HSE06, in the bulk crystal, on HSE06's scale, with no like correction to the defect's levels": {"known_error": "G₀W₀'s edges aren't shown to be better than the hybrids'. It has no vertex terms or vibrations, its gap of Si is 1.41 eV, or 26% over the 1.12 measured at room temperature, and a start from r²SCAN made seven crystals' gaps 6 to 15% narrower.", "GaN": {"valence": -0.8, "conduction": 3.11}}}, "reaction_energy_at_mid-gap_eV": {"exchanging atoms with trigonal Se and N₂ molecules": {"HSE06": -0.5, "HISS": -0.57, "r²SCAN": -0.16}}, "effect on the gap of GaN": {"bare, it has a deep level in the gap; with the passivant, it has a deep level in the gap": ["HSE06", "HISS", "TASK", "r²SCAN"]}, "lowest_held_charges_as_the_Fermi_level_rises_through_that_gap": {"bare": {"HSE06": ["0", "−1"], "HISS": ["0", "−1"], "TASK": ["0", "−1"], "r²SCAN": ["0", "−1"]}, "passivated": {"HSE06": ["+2", "+1", "0"], "HISS": ["+2", "+1", "0"], "TASK": ["+2", "+1", "0"], "r²SCAN": ["+2", "+1", "0"]}}, "charge_transition_levels_eV": {"bare": {"0/−1": {"HSE06": 1.38, "HISS": 1.78, "TASK": 0.91, "r²SCAN": 0.92}}, "passivated": {"+2/+1": {"HSE06": 0.81, "HISS": 1.04, "TASK": 0.26, "r²SCAN": 0.18}, "+1/0": {"HSE06": 1.03, "HISS": 1.35, "TASK": 0.56, "r²SCAN": 0.56}}}, "agreement_of_the_functionals": {"all_give_the_reaction_with_the_elements_one_sign": true}, "bare_at_mid-gap_in_HSE06": [{"charge": "−1", "net_spin_moment_mu_B": 0, "atoms": [{"atom": "N13", "bonds_angstrom": {"Ga26": 1.841, "Ga27": 1.842, "Ga29": 1.852}, "bond_angles_degrees": [111.8, 113.3, 115.3], "iao_charge": -0.93, "iao_charge_in_the_clean_stack": -0.83}], "largest_move_of_a_host_atom_angstrom": {"within 5 Å": 0.16, "beyond": 0.1}, "localised_orbitals": [{"eV": 0.96, "spin": "both", "filling": 1.0, "share_on_the_near_atoms": 0.86, "largest_shares": {"N13": 0.51, "N173": 0.12}}], "included_correction_for_periodic_images_eV": 0.11}], "passivated_in_HSE06": [{"charge": "+2", "net_spin_moment_mu_B": 0, "atoms": [{"atom": "Se293", "bonds_angstrom": {"N173": 1.898, "Ga27": 2.359, "Ga29": 2.435, "Ga26": 2.744}, "bond_angles_degrees": [90.4, 92.5, 100.1, 106.4, 106.5, 151.5], "iao_charge": 0.36}], "new_bonds_angstrom": {"Ga26–Se293": 2.74, "Ga27–Se293": 2.36, "Ga29–Se293": 2.44, "N173–Se293": 1.9}, "largest_move_of_a_host_atom_angstrom": {"within 5 Å": 0.36, "beyond": 0.16}, "localised_orbitals": [{"eV": 2.03, "spin": "both", "filling": 0.0, "share_on_the_near_atoms": 0.77, "largest_shares": {"Se293": 0.25, "N173": 0.2, "Ga26": 0.16, "N41": 0.06}}], "included_correction_for_periodic_images_eV": 0.4}, {"charge": "+1", "net_spin_moment_mu_B": 1, "atoms": [{"atom": "Se293", "bonds_angstrom": {"Ga27": 2.316, "Ga29": 2.379, "Ga26": 2.403}, "bond_angles_degrees": [95.0, 96.1, 99.6], "iao_charge": 0.02}, {"atom": "N173", "bonds_angstrom": {"Si230": 1.766, "Si204": 1.779}, "bond_angles_degrees": [135.9], "iao_charge": -0.9, "iao_charge_in_the_clean_stack": -1.19}], "new_bonds_angstrom": {"Ga26–Se293": 2.4, "Ga27–Se293": 2.32, "Ga29–Se293": 2.38}, "largest_move_of_a_host_atom_angstrom": {"within 5 Å": 0.24, "beyond": 0.06}, "hirshfeld_spins": {"N173": 0.55, "Se293": 0.16}, "hyperfine_couplings_MHz": [{"atom": "Se293", "isotope": "Se-77", "isotropic": 751.3, "principal_values": [673.2, 679.2, 901.6]}, {"atom": "Ga26", "isotope": "Ga-69", "isotropic": 82.8, "principal_values": [61.5, 61.8, 125.3]}, {"atom": "N173", "isotope": "N-14", "isotropic": 49.6, "principal_values": [18.6, 19.6, 110.5]}, {"atom": "Si230", "isotope": "Si-29", "isotropic": 24.0, "principal_values": [22.3, 24.4, 25.3]}], "localised_orbitals": [{"eV": 1.63, "spin": "down", "filling": 0.0, "share_on_the_near_atoms": 0.79, "largest_shares": {"N173": 0.48, "Se293": 0.15}}], "included_correction_for_periodic_images_eV": 0.09}, {"charge": "0", "net_spin_moment_mu_B": 0, "atoms": [{"atom": "Se293", "bonds_angstrom": {"Ga27": 2.295, "Ga26": 2.318, "Ga29": 2.355}, "bond_angles_degrees": [96.6, 97.7, 99.1], "iao_charge": -0.02}], "new_bonds_angstrom": {"Ga26–Se293": 2.32, "Ga27–Se293": 2.29, "Ga29–Se293": 2.35}, "largest_move_of_a_host_atom_angstrom": {"within 5 Å": 0.31, "beyond": 0.17}, "included_correction_for_periodic_images_eV": 0.0, "near_atoms_angstrom": {"Se293": [0.0, 0.0, 0.0], "Ga27": [-1.34, 1.37, 1.26], "Ga26": [-0.38, -1.96, 1.17], "Ga29": [2.07, 0.51, 0.99], "N173": [0.51, 1.78, -2.11], "N246": [1.73, -1.13, -1.97], "Si230": [0.87, 0.29, -2.82], "H163": [-2.96, 0.79, -0.44], "H168": [-2.41, -1.04, -1.69], "H161": [-0.97, 2.99, -0.33], "N11": [-3.03, 0.74, 0.58], "N10": [1.02, -3.0, 0.34], "N8": [-2.1, -2.43, 0.43], "N14": [-0.8, 3.1, 0.66], "H162": [2.27, 2.29, -0.58], "Si219": [1.1, -2.73, -1.45], "N15": [2.36, 2.31, 0.44]}}], "charges_tried_and_not_held_with_the_passivant": {"r²SCAN": {"+4": "a hole lay in the stack's own filled states, wholly or in part", "+3": "a hole lay in the stack's own filled states, wholly or in part"}}, "run_times": ["r²SCAN relaxation in our DFT code, 5 runs (291 to 292 atoms): 60 to 347 s each on 16 vCPUs (AMD EPYC).", "search of the defect's forms with the learned potential PET-MAD, 2 runs (291 atoms): 239 to 449 s each on 16 vCPUs (AMD EPYC, Intel Xeon).", "r²SCAN single point with a search for lower states in our DFT code, 4 runs (291 to 292 atoms): 124 to 2,299 s each on 16 vCPUs (AMD EPYC, Intel Xeon).", "r²SCAN rough single points on the proposed forms in our DFT code, 3 runs (291 atoms): 135 to 240 s each on 16 vCPUs (Intel Xeon).", "HSE06 relaxation in our DFT code, 3 runs (291 to 292 atoms): 374 to 2,087 s each on 16 vCPUs (AMD EPYC, Intel Xeon).", "HSE06 single point with a search for lower states in our DFT code (292 atoms): 599 s on 32 vCPUs (AMD EPYC).", "HSE06 relaxation in our DFT code (291 atoms): 955 s on 32 vCPUs (Intel Xeon).", "HSE06 single point with a search for lower states in our DFT code, 2 runs (291 atoms): 35 to 41 s each on one H200.", "HISS single point with a search for lower states in our DFT code, 2 runs (291 atoms): 51 to 53 s each on one H200.", "HISS single point with a search for lower states in our DFT code (292 atoms): 620 s on 32 vCPUs (AMD EPYC).", "TASK single point with a search for lower states in our DFT code, 3 runs (291 to 292 atoms): 135 to 505 s each on 16 vCPUs (AMD EPYC, Intel Xeon).", "r²SCAN relaxation in our DFT code, 10 runs (291 atoms): 15 to 34 s each on one H100.", "r²SCAN single point with a search for lower states in our DFT code, 3 runs (291 atoms): 13 to 22 s each on one H100.", "HSE06 relaxation in our DFT code, 3 runs (291 atoms): 23 to 31 s each on one H100.", "HSE06 single point with a search for lower states in our DFT code, 3 runs (291 atoms): 42 to 50 s each on one H100.", "HISS single point with a search for lower states in our DFT code, 3 runs (291 atoms): 57 to 63 s each on one H100.", "TASK single point with a search for lower states in our DFT code, 3 runs (291 atoms): 13 to 17 s each on one H100."]}